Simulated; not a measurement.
{"subject": "Segregation of W in place of Ti to the coincidence interface of C54 TiSi2(001) with bcc Ta(110)", "series": ["Guests in place of Ti at the coincidence interface of C54 TiSi2(001) with bcc Ta(110), in which the guest changes", "W in place of Ti at the interfaces of TiSi2 (C54), in which the other material or the faces that meet changes"], "method": "Plane-wave PAW r²SCAN, at a cutoff of 360 eV, with no spin–orbit coupling, zero-point energy or entropy. The periodic cell has 168 sites and one guest for every 1.18 nm² of the interface, 8.2 Å from its images. Its size is fixed, and its second interface, whose atoms are held, is 13.0 Å away across the TiSi2. The learned potential PET-MAD proposed forms at the interface from 59 starts. r²SCAN relaxed 7 of those forms, mostly the likeliest to be lowest. The perfect crystal, in a cell of 96 sites, was searched likewise. Throughout, the perfect crystal included, the guest replaces one Ti atom. It may prefer another sort of site, which isn't compared here. A guest beside a vacancy wasn't tried, and a large one may lie lower there. Nor was it tried on the sites of the Ta or inside that, where it may lie lower. Relaxations ran to 0.015 eV/Å, looser than the program's default, on 3 k-points with a Gaussian smearing of 0.25 eV. Each energy is a single point on 22 k-points, at a smearing of 0.15 eV, with a search for lower electronic states, extrapolated to no smearing. In those the program solves a few k-points and interpolates to the rest, which isn't its default, and the search's trials take a coarser mesh. The other cells' meshes are about as dense. The other methods are such single points on r²SCAN's lowest structures, scaled to their own volume of TiSi2: PBEsol (330 eV, lengths × 0.996) and RPBE (330 eV, lengths × 1.0114). Neighbours are an element's atoms up to 1.25 times as far as its nearest. A segregation energy is a form's energy less that of the guest's lowest form in the perfect crystal, so a negative one means that the interface binds it. Whether the guest would dissolve or precipitate isn't tested.", "known_errors": "In our tests on 6 cases at interfaces, twice the area moved the lowest segregation energy by 0.04 eV on average (8% of the mean size, and at most 0.11 eV), and the change in the work of separation by 0.07 eV on average (8% of the mean size, and at most 0.18 eV). Harder searches on other potentials found a form over 0.05 eV lower, in the bulk or at the interface, in none of 20 random cases, and on the faces in 4 of 20. None of those tests had a compound wire or SiO2. ", "lab_check": "Too few measurements could be compared to pass or fail our segregation energies at interfaces. Against the only one, a loosely measured enthalpy at Al's interface with Al₂O₃, r²SCAN bound the guest too weakly, by 57% of the measured size.", "clean_interface": {"method": "r²SCAN", "surface_cells_of_wire_and_partner": [6, 15], "angle_between_their_shortest_lattice_vectors_deg": 10.7, "wire_strain_percent": 0, "partner_principal_strains_percent": [1.6, 0.2], "wire_thickness_A": 13.0, "partner_thickness_A": 9.3, "wire_atoms_in_a_full_layer": 18, "wire_atoms_added_at_the_interface": 0, "wires_outer_layers": [{"atoms": 18, "spacing_from_the_partners_first_layer_A": 2.25}], "pairs_across_the_interface": {"Si-Ta": {"shortest_A": 2.52, "within_3.37_A": {"pairs_per_nm2": 28.8, "mean_A": 2.77}}, "Ti-Ta": {"shortest_A": 2.63, "within_3.96_A": {"pairs_per_nm2": 22.9, "mean_A": 3.26}}}, "work_of_separation_J_m2": 3.99, "work_of_adhesion_against_a_perfect_face_J_m2": 3.99, "work_of_parting_one_layer_within_the_wire_J_m2": 2.99, "found_by": "learned potentials' searches over translations and the number of the wire's formula units, with the lowest forms relaxed in r²SCAN. The orientation and termination were chosen, and the interface was kept sharp."}, "in_the_perfect_crystal": [{"form": "in place of Ti", "r²SCAN": {"site_without_the_guest": {"neighbours": "10 Si at a mean 2.67 Å and 4 Ti at a mean 3.19 Å", "Voronoi_volume_A3": 14.0}, "guest_to_neighbours_A": {"Si": [2.56, 2.56, 2.56, 2.56, 2.75, 2.75, 2.75, 2.75, 2.77, 2.78], "Ti": [3.18, 3.19, 3.19, 3.19]}, "guest_Voronoi_volume_A3": 14.1, "largest_move_of_the_host_A": 0.04, "guest_Bader_charge_e": 0.14}}], "at_the_interface": [{"form": "in place of Ti, 1.3 Å from the plane", "such_places_per_nm2": 0.85, "r²SCAN": {"site_without_the_guest": {"neighbours": "8 Si at a mean 2.64 Å, 4 Ta at a mean 3.11 Å and 2 Ti at a mean 3.08 Å", "Voronoi_volume_A3": 14.7}, "guest_to_neighbours_A": {"Si": [2.55, 2.57, 2.62, 2.62, 2.63, 2.63, 2.65, 2.67], "Ta": [2.97, 3.0, 3.31, 3.34], "Ti": [3.07, 3.09]}, "guest_Voronoi_volume_A3": 14.5, "largest_move_of_the_host_A": 0.08, "guest_Bader_charge_e": -0.07, "segregation_energy_eV": -0.07}}, {"form": "in place of Ti, 3.4 Å from the plane", "such_places_per_nm2": 0.85, "r²SCAN": {"site_without_the_guest": {"neighbours": "10 Si at a mean 2.73 Å and 4 Ti at a mean 3.08 Å", "Voronoi_volume_A3": 14.5}, "guest_to_neighbours_A": {"Si": [2.49, 2.56, 2.62, 2.66, 2.69, 2.7, 2.74, 2.76, 2.78], "Ti": [2.82, 3.05, 3.1, 3.35]}, "guest_Voronoi_volume_A3": 14.3, "largest_move_of_the_host_A": 0.25, "guest_Bader_charge_e": 0.03, "segregation_energy_eV": 0.06}}, {"form": "in place of Ti, 3.3 Å from the plane (the tightest site)", "such_places_per_nm2": 0.85, "r²SCAN": {"site_without_the_guest": {"neighbours": "10 Si at a mean 2.69 Å and 4 Ti at a mean 3.21 Å", "Voronoi_volume_A3": 14.3}, "guest_to_neighbours_A": {"Si": [2.43, 2.53, 2.54, 2.65, 2.67, 2.67, 2.73, 2.81, 2.84, 3.02], "Ti": [3.06, 3.12, 3.34, 3.35]}, "guest_Voronoi_volume_A3": 14.2, "largest_move_of_the_host_A": 0.07, "guest_Bader_charge_e": 0.11, "segregation_energy_eV": 0.08}}, {"form": "in place of Ti, 1.2 Å from the plane", "such_places_per_nm2": 0.85, "r²SCAN": {"site_without_the_guest": {"neighbours": "7 Si at a mean 2.61 Å, 3 Ta at a mean 2.99 Å and 2 Ti at a mean 3.21 Å", "Voronoi_volume_A3": 15.1}, "guest_to_neighbours_A": {"Si": [2.5, 2.54, 2.54, 2.56, 2.59, 2.66, 2.67], "Ta": [2.76, 2.91, 3.41], "Ti": [3.08, 3.29]}, "guest_Voronoi_volume_A3": 14.5, "largest_move_of_the_host_A": 0.27, "guest_Bader_charge_e": -0.11, "segregation_energy_eV": 0.13}}, {"form": "in place of Ti, 3.3 Å from the plane", "such_places_per_nm2": 0.85, "r²SCAN": {"site_without_the_guest": {"neighbours": "10 Si at a mean 2.70 Å and 4 Ti at a mean 3.14 Å", "Voronoi_volume_A3": 14.4}, "guest_to_neighbours_A": {"Si": [2.57, 2.59, 2.67, 2.67, 2.68, 2.71, 2.73, 2.75, 2.75, 2.77], "Ti": [3.04, 3.11, 3.2, 3.23]}, "guest_Voronoi_volume_A3": 14.3, "largest_move_of_the_host_A": 0.07, "guest_Bader_charge_e": 0.14, "segregation_energy_eV": 0.17}}, {"form": "in place of Ti, 1.2 Å from the plane", "such_places_per_nm2": 0.85, "r²SCAN": {"site_without_the_guest": {"neighbours": "7 Si at a mean 2.64 Å, 3 Ta at a mean 3.00 Å and 3 Ti at a mean 3.19 Å", "Voronoi_volume_A3": 15.2}, "guest_to_neighbours_A": {"Si": [2.51, 2.52, 2.59, 2.59, 2.67, 2.68, 2.74], "Ta": [2.77, 2.97, 3.37], "Ti": [3.09, 3.17, 3.21]}, "guest_Voronoi_volume_A3": 14.9, "largest_move_of_the_host_A": 0.16, "guest_Bader_charge_e": -0.1, "segregation_energy_eV": 0.19}}, {"form": "in place of Ti, 1.3 Å from the plane (the roomiest site)", "such_places_per_nm2": 0.85, "r²SCAN": {"site_without_the_guest": {"neighbours": "6 Si at a mean 2.68 Å, 2 Ti at a mean 3.01 Å and 4 Ta at a mean 3.15 Å", "Voronoi_volume_A3": 16.0}, "guest_off_that_site_A": 0.39, "guest_to_neighbours_A": {"Si": [2.47, 2.56, 2.56, 2.62, 2.65, 2.73], "Ta": [2.76, 2.98, 3.28, 3.4], "Ti": [2.83, 2.89, 3.53]}, "guest_Voronoi_volume_A3": 14.9, "largest_move_of_the_host_A": 0.58, "guest_Bader_charge_e": -0.16, "segregation_energy_eV": 0.25}}], "lowest_form": {"segregation_energy_eV": {"r²SCAN": -0.07, "PBEsol": -0.07, "RPBE": -0.1}, "agreement": "The methods agree on the sign. In r²SCAN, PBEsol and RPBE the interface binds the guest. They span 0.03 eV, or 30% of the largest."}, "cohesion": {"method": "The cell is parted between its two materials by 13 Å of vacuum, with a dipole correction, and relaxed. The change in the work of separation is the guest's energy on the faces less that in its lowest form at the interface (Rice and Wang's measure), so a positive one strengthens it and a negative one embrittles it. This is ideal brittle parting, with no plasticity, and it matters only as far as the guest gathers there. r²SCAN relaxed 12 forms on the faces, all but one from the potential. The two materials stay joined at the cell's second interface.", "lab_check": "This sort missed its lab check, of the sign of a guest's effect on adhesion. With the guest in the lowest form that counted on either face, r²SCAN (in some cases r²SCAN+rVV10) had the right sign in 12 of 13 cases where it lowers a measured adhesion, and in 6 of 11 where it raises one (3 of 11 before we found values on oxides' faces unsound, and stopped counting them). With the guest kept on the wire's face those were 9 of 13 and 9 of 11. Most of the measurements are loose, and a bare face can be far more reactive than a real one.", "with_the_guest_on_the_face_of_the_wire": {"form": "in place of Ti, 2.9 Å beneath the outermost plane of the face of TiSi2", "r²SCAN": {"site_without_the_guest": {"neighbours": "10 Si at a mean 2.68 Å and 4 Ti at a mean 3.17 Å", "Voronoi_volume_A3": 14.2}, "guest_to_neighbours_A": {"Si": [2.53, 2.53, 2.56, 2.57, 2.68, 2.71, 2.71, 2.76, 2.77, 2.78], "Ti": [3.13, 3.14, 3.22, 3.31]}, "guest_Voronoi_volume_A3": 13.9, "largest_move_of_the_host_A": 0.26, "guest_Bader_charge_e": 0.1, "change_in_work_function_eV": 0.03, "segregation_energy_eV": 0.05}, "change_in_work_of_separation_eV_per_guest": {"r²SCAN": 0.13, "PBEsol": 0.21, "RPBE": 0.15}, "at_this_coverage": {"r²SCAN": {"J_m2": 0.02, "percent_of_the_clean_work": 0.4}}, "agreement": "The methods agree on the sign. In r²SCAN, PBEsol and RPBE it raises the work of separation of the interface. They span 0.08 eV, or 38% of the largest."}, "with_the_guest_on_the_face_of_the_other_material": {"form": "1.6 Å beyond the outermost plane of the face of Ta, with one Ti site left empty on the other face", "r²SCAN": {"site_without_the_guest": {"neighbours": "6 Si at a mean 2.66 Å and 2 Ti at a mean 2.81 Å"}, "guest_to_neighbours_A": {"Ta": [2.48, 2.48, 2.79, 2.8]}, "largest_move_of_the_host_A": 0.59, "guest_Bader_charge_e": -0.71, "change_in_work_function_eV": -0.33, "segregation_energy_eV": 2.55}, "change_in_work_of_separation_eV_per_guest": {"r²SCAN": 2.63, "PBEsol": 2.87, "RPBE": 2.36}, "at_this_coverage": {"r²SCAN": {"J_m2": 0.36, "percent_of_the_clean_work": 9.0}}, "agreement": "The methods agree on the sign. In r²SCAN, PBEsol and RPBE it raises the work of this parting, which isn't the easiest. They span 0.51 eV, or 18% of the largest."}, "notes_on_the_results": {"doubts": ["The clean TiSi2 parts more easily within itself, so this isn't where the joint would break, and its own atoms may also gain by staying on the other face."]}}, "structure": {"about": "The lowest form at the interface, relaxed in r²SCAN, in Å, from the guest outwards. The interface is normal to z.", "cell": [[7.115, 4.132, 0.0], [-7.2, 12.397, 0.0], [-0.696, -0.147, 22.299]], "atoms": "W 0.00 0.00 0.00; Si 1.24 -0.61 -2.14; Si -1.22 0.64 -2.17; Si -2.30 -1.23 0.30; Si 2.31 1.20 0.30; Si -0.17 2.61 0.25; Si 0.18 -2.61 0.24; Si -2.31 1.29 -0.20; Si 2.34 -1.29 -0.17; Ta 0.73 1.47 2.48; Ta -0.72 -1.52 2.48; Ti -1.17 -2.03 -1.98; Ti 1.18 2.07 -1.97; Ta -2.18 0.95 2.29; Ta 2.19 -1.01 2.32; Si -3.52 -0.66 -2.01; Si 3.54 0.71 -1.97; Si 1.21 -3.41 -2.02; Si -1.22 3.44 -2.01; Si 1.14 0.75 -4.18; Si -1.16 -0.72 -4.21; Ti 2.30 3.85 0.11; Ti -2.26 -3.90 0.13; Ti 2.44 -3.93 0.13; Ti -2.46 3.94 0.16; Ta -0.67 3.94 2.46; Ti 3.72 -2.06 -2.00; Ta 0.71 -3.97 2.45; Ti -3.72 2.09 -2.02; Ta -3.55 -2.09 2.43; Ta -0.01 -0.03 4.79; Ti 1.20 -2.04 -4.17; Ti -1.22 2.10 -4.19; Si -4.45 2.19 0.63; Si 4.52 -2.28 0.55; Si -1.03 -4.75 -1.92; Si 1.04 4.81 -1.92; Si -0.04 5.43 0.42; Si -1.20 -3.46 -4.12; Si 3.64 -0.65 -4.10; Si 1.19 3.49 -4.11; Ta -1.42 2.46 4.75; Si 0.24 -5.52 0.38; Ta -2.84 -0.58 4.75; Si -3.63 0.68 -4.16; Ta 2.84 0.50 4.78; Ta 1.45 -2.49 4.78; Ta -4.99 0.49 2.64; Ta -3.59 3.52 2.64; Ta 3.66 -3.56 2.58; Ta -2.10 -4.68 2.63; Ta 1.41 2.97 4.82; Ti 3.56 2.07 -4.14; Ta -1.41 -3.04 4.81; Si 3.65 -4.72 -2.00; Si -3.72 4.74 -1.98; Si 3.57 -3.43 -4.12; Si -1.27 4.82 -4.09; Si 1.27 -4.77 -4.16; Si 0.02 1.41 -6.32; Si -0.01 -1.36 -6.34; Si -3.57 3.47 -4.18; Ti -1.32 6.18 -1.80; Ti 1.27 -6.12 -2.04; Ti 2.41 0.01 -6.22; Ta -4.25 1.93 4.80; Ti -2.38 0.03 -6.31; Ta 4.29 -1.96 4.84; Ta -2.12 6.36 2.37; Ta 2.21 -6.39 2.34; Si -3.59 6.20 0.01; Si -2.32 -2.70 -6.24; Si 6.04 -3.52 -1.78; Si 2.32 2.78 -6.24; Ti -5.69 4.45 0.03; Si 2.46 -2.72 -6.22; Ta -0.72 -1.53 7.07; Ta 0.70 1.48 7.08; Si -6.02 3.48 -2.20; Ta 0.00 5.51 4.79; Ta 0.06 -5.51 4.80; Si -2.45 2.74 -6.33; Ta -2.13 0.93 7.05; Ta -6.42 2.93 2.45; Ta -2.80 5.02 4.80; Ta 2.88 -4.97 4.81; Ta -0.57 -7.07 2.44; Ti 0.04 -4.11 -6.29; Ti -0.03 4.14 -6.27; Ta 2.15 -0.98 7.14; Ti 5.99 -2.08 -4.05; Ti 1.15 6.18 -4.18; Si 6.09 -4.61 0.49; Si 4.77 -1.39 -6.18; Si -4.73 1.42 -6.33; Ta 0.77 -3.98 7.10; Ta -0.70 3.98 7.11; Ta -3.58 -2.14 7.10; Ti 3.60 -6.19 -4.09; Ti 0.02 0.04 -8.51; Ta -3.51 3.50 7.03; Ta -5.01 0.34 7.04; Si -2.37 5.52 -6.22; Ta -5.69 4.45 4.76; Si 2.39 -5.55 -6.25; Ta -2.13 -4.57 7.10; Si 6.04 -4.82 -4.02; Ta 5.78 -4.43 4.78; Ta 3.60 -3.45 7.15; Si 1.21 -7.56 -4.20; Si 2.38 1.42 -8.30; Si 2.36 -1.38 -8.35; Ti 4.80 -4.13 -6.20; Si -2.38 -1.38 -8.44; Si 0.09 -2.71 -8.47; Si -0.07 2.78 -8.45; Ti -4.78 4.12 -6.33; Si -2.33 1.41 -8.52; Si 0.07 -6.86 -6.30; Si -0.09 6.88 -6.29; Ta -0.13 0.00 9.39; Ti 2.32 -4.10 -8.30; Ti 4.85 -0.01 -8.29; Ti 2.38 4.12 -8.43; Ti -2.42 4.17 -8.42; Ta 2.23 -6.42 7.10; Ta -2.12 6.48 7.09; Ta -1.46 2.38 9.46; Ta 1.39 -2.40 9.48; Ta -2.90 -0.60 9.42; Ta -1.46 -3.11 9.35; Ta -6.41 2.92 7.07; Ta 1.38 3.09 9.40; Si 4.81 -2.73 -8.33; Ta -0.62 -7.03 7.08; Ta 2.77 0.50 9.61; Si 0.04 5.51 -8.43; Si -0.03 -5.53 -8.45; Ta -4.27 1.92 9.02; Si -4.82 2.74 -8.52; Ta 4.38 -2.02 9.48; Ti 1.23 1.97 -10.52; Ti -1.10 -1.90 -10.55; Si 1.51 -0.66 -10.66; Ta 0.11 -5.44 9.35; Si 3.61 0.73 -10.20; Si -1.17 0.80 -10.79; Ta -2.80 4.89 9.40; Ta 0.04 5.60 9.47; Si 4.80 -5.52 -8.30; Si 2.43 -6.87 -8.44; Ta 2.99 -4.92 9.61; Ti 3.59 -2.06 -10.43; Si -3.55 -0.76 -10.66; Si -1.25 3.62 -10.60; Ti -3.57 2.08 -10.66; Si 1.30 -3.68 -10.80; Si 1.23 4.66 -10.59; Si -1.26 -4.56 -10.79; Si 3.57 -4.84 -10.20; Ti 7.15 -4.14 -8.48; Ta -5.65 4.44 9.42; Ta 5.90 -4.41 9.40; Si -3.59 4.92 -10.66; Ti -1.25 6.31 -10.52; Ti 1.15 -6.34 -10.55; Si 5.67 -3.44 -10.64; Si -5.97 3.36 -10.78"}, "run_times": ["relaxations with the learned potential PET-MAD, which propose the guest's sites, 3 runs (96 to 168 atoms): 41 to 459 s each on 16 vCPUs (AMD EPYC, Intel Xeon).", "r²SCAN relaxation, 29 runs (96 to 168 atoms): 70 to 3,574 s each on 8 vCPUs (AMD EPYC, AMD EPYC 9755, Intel Xeon, Intel Xeon 6975P-C, Intel Xeon Platinum 8259CL, Intel Xeon Platinum 8488C).", "r²SCAN single point, with a search for lower electronic states, in the DFT code, 2 runs (96 atoms): 283 to 284 s each on 8 vCPUs (AMD EPYC).", "PBEsol stresses of the perfect crystal, for its lattice, in the DFT code (6 atoms): 76 s on 16 vCPUs (AMD EPYC).", "PBEsol single point, with a search for lower electronic states, in the DFT code, 2 runs (96 atoms): 220 to 390 s each on 8 vCPUs (AMD EPYC, Intel Xeon).", "RPBE stresses of the perfect crystal, for its lattice, in the DFT code (6 atoms): 59 s on 16 vCPUs (AMD EPYC).", "RPBE single point, with a search for lower electronic states, in the DFT code, 2 runs (96 atoms): 139 to 164 s each on 8 vCPUs (AMD EPYC, Intel Xeon).", "r²SCAN single point, with a search for lower electronic states, in the DFT code, 2 runs (168 atoms): 42 to 70 s each on one H200.", "r²SCAN single point, with a search for lower electronic states, in the DFT code, 11 runs (168 atoms): 46 to 90 s each on one H100.", "PBEsol single point, with a search for lower electronic states, in the DFT code, 4 runs (168 atoms): 28 to 39 s each on one H100.", "PBEsol single point, with a search for lower electronic states, in the DFT code, 2 runs (168 atoms): 30 to 33 s each on one H200.", "RPBE single point, with a search for lower electronic states, in the DFT code, 4 runs (168 atoms): 25 to 33 s each on one H100.", "RPBE single point, with a search for lower electronic states, in the DFT code, 2 runs (168 atoms): 22 to 27 s each on one H200."]}